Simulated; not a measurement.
{"series": "on α-cristobalite SiO₂(101) with 4.9 single silanols per nm²: MCl₄ binds at O–H and loses Cl as HCl, helped by one H₂O from the gas, which passes the proton on", "what_changes": "the central atom M", "about": "These values are gathered from the members' own records, and the series may have further members that aren't given here. A pair of members is compared in the methods that have both. The methods disagree on it if two put it in opposite orders, each by more than any stated margin, and it's otherwise too close to tell if one is within that margin. Signs are counted likewise. A percentage is null where the mean size is within the margin. Agreement between methods doesn't show that they're right.", "quantities": [{"quantity": "the barrier from the lowest earlier minimum on the surface to the saddle, in eV", "methods_and_checks": ["Plane-wave PAW DFT on slabs in VASP 6.6.1, with no zero-point terms. A learned potential proposed the structures, r²SCAN+rVV10 converged them, and any other method is a single point on those. This sort of step missed our check against measurements. Against 4 measured apparent activation energies, of silanes with silica's OH and of water with Al–CH₃, with zero-point terms added, r²SCAN+rVV10 was off by 0.27 eV on average (31% of their mean size), and too low in 2. On the same structures the error was 0.26 eV (30%) in HSE06-D3(BJ), 0.28 eV (33%) in rev-vdW-DF2, 0.48 eV (56%) in RPBE. Of 5 differences over 0.3 eV between those cases, r²SCAN+rVV10 had the right sign in 3, and was off by 0.45 eV (55%) on average. One reference was measured in supercritical CO₂, and one is our slope through two measured rates. No barrier of a metal precursor, or on a nitride, was checked. As a rough test of energies, one molecule's ligand exchanges in r²SCAN+rVV10 released this share of a whole cycle's measured heat, which includes the film's condensation: 72% for Al₂O₃. These checks, and any counts of repeated searches, are from calculations in our DFT code, another code. On our DFT code's structures for 81 cases, VASP's barriers and energies differed from that code's by a mean 0.016 eV in r²SCAN+rVV10 (1.4% of their mean size), by 0.009 eV or less in HSE06-D3(BJ) and RPBE (under 1%), and by 0.031 eV in rev-vdW-DF2 (3%). In the 38 quickest of 64 cases that were repeated whole, r²SCAN+rVV10's values differed by a median 0.013 eV (1%). But three of those searches ended with another path or site, and had values up to fourfold, or 1.5 eV, apart. RPBE has no dispersion term, so can put a state that dispersion binds, as it does a large adsorbed molecule, far too high. The methods' agreement is therefore also counted without it. A value “on a cluster” is a hybrid's on the slab, corrected to the named method on a cluster that is cut from it, and so isn't independent of that hybrid's."], "members": [{"member": "Ge", "note": "Its own record lists a doubt.", "r²SCAN+rVV10": 0.63, "CCSD(T) on a cluster": 0.94, "HSE06-D3(BJ)": 0.75, "rev-vdW-DF2": 0.67, "RPBE": 1.08, "ωB97M-V on a cluster": 0.78}, {"member": "Si", "note": "Its own record lists a doubt.", "r²SCAN+rVV10": 0.77, "CCSD(T) on a cluster": 0.88, "HSE06-D3(BJ)": 0.81, "rev-vdW-DF2": 0.76, "RPBE": 1.12, "ωB97M-V on a cluster": 0.79}], "agreement": {"margin": 0.03, "all methods but CCSD(T) on a cluster and RPBE and ωB97M-V on a cluster": {"on_each_member's_sign": {"agree": 2, "disagree": 0}, "on_each_pair's_order": {"agree": 1, "disagree": 0}}, "all methods": {"on_each_member's_sign": {"agree": 2, "disagree": 0}, "on_each_pair's_order": {"agree": 0, "disagree": 1}}, "HSE06-D3(BJ) against r²SCAN+rVV10": {"on_each_member's_sign": {"agree": 2, "disagree": 0}, "on_each_pair's_order": {"agree": 1, "disagree": 0}, "mean_difference": 0.08, "mean_absolute_difference_as_percent_of_the_mean_size": 11.4, "mean_absolute_difference_in_changes_between_members_as_percent_of_their_mean_size": 57.1}, "rev-vdW-DF2 against r²SCAN+rVV10": {"on_each_member's_sign": {"agree": 2, "disagree": 0}, "on_each_pair's_order": {"agree": 1, "disagree": 0}, "mean_difference": 0.015, "mean_absolute_difference_as_percent_of_the_mean_size": 3.6, "mean_absolute_difference_in_changes_between_members_as_percent_of_their_mean_size": 35.7}, "CCSD(T) on a cluster against r²SCAN+rVV10": {"on_each_member's_sign": {"agree": 2, "disagree": 0}, "on_each_pair's_order": {"agree": 0, "disagree": 1}, "mean_difference": 0.21, "mean_absolute_difference_as_percent_of_the_mean_size": 30.0, "mean_absolute_difference_in_changes_between_members_as_percent_of_their_mean_size": 142.9}, "RPBE against r²SCAN+rVV10": {"on_each_member's_sign": {"agree": 2, "disagree": 0}, "on_each_pair's_order": {"agree": 1, "disagree": 0}, "mean_difference": 0.4, "mean_absolute_difference_as_percent_of_the_mean_size": 57.1, "mean_absolute_difference_in_changes_between_members_as_percent_of_their_mean_size": 71.4}, "ωB97M-V on a cluster against r²SCAN+rVV10": {"on_each_member's_sign": {"agree": 2, "disagree": 0}, "on_each_pair's_order": {"agree": 0, "disagree": 0, "too_close_to_tell": 1}, "mean_difference": 0.085, "mean_absolute_difference_as_percent_of_the_mean_size": 12.1, "mean_absolute_difference_in_changes_between_members_as_percent_of_their_mean_size": 92.9}}}, {"quantity": "the saddle's energy from the gas, in eV", "methods_and_checks": ["Plane-wave PAW DFT on slabs in VASP 6.6.1, with no zero-point terms. A learned potential proposed the structures, r²SCAN+rVV10 converged them, and any other method is a single point on those. This sort of step missed our check against measurements. Against 4 measured apparent activation energies, of silanes with silica's OH and of water with Al–CH₃, with zero-point terms added, r²SCAN+rVV10 was off by 0.27 eV on average (31% of their mean size), and too low in 2. On the same structures the error was 0.26 eV (30%) in HSE06-D3(BJ), 0.28 eV (33%) in rev-vdW-DF2, 0.48 eV (56%) in RPBE. Of 5 differences over 0.3 eV between those cases, r²SCAN+rVV10 had the right sign in 3, and was off by 0.45 eV (55%) on average. One reference was measured in supercritical CO₂, and one is our slope through two measured rates. No barrier of a metal precursor, or on a nitride, was checked. As a rough test of energies, one molecule's ligand exchanges in r²SCAN+rVV10 released this share of a whole cycle's measured heat, which includes the film's condensation: 72% for Al₂O₃. These checks, and any counts of repeated searches, are from calculations in our DFT code, another code. On our DFT code's structures for 81 cases, VASP's barriers and energies differed from that code's by a mean 0.016 eV in r²SCAN+rVV10 (1.4% of their mean size), by 0.009 eV or less in HSE06-D3(BJ) and RPBE (under 1%), and by 0.031 eV in rev-vdW-DF2 (3%). In the 38 quickest of 64 cases that were repeated whole, r²SCAN+rVV10's values differed by a median 0.013 eV (1%). But three of those searches ended with another path or site, and had values up to fourfold, or 1.5 eV, apart. RPBE has no dispersion term, so can put a state that dispersion binds, as it does a large adsorbed molecule, far too high. The methods' agreement is therefore also counted without it. A value “on a cluster” is a hybrid's on the slab, corrected to the named method on a cluster that is cut from it, and so isn't independent of that hybrid's."], "members": [{"member": "Ge", "note": "Its own record lists a doubt.", "r²SCAN+rVV10": -0.65, "CCSD(T) on a cluster": -0.32, "HSE06-D3(BJ)": -0.54, "rev-vdW-DF2": -0.48, "RPBE": 0.98, "ωB97M-V on a cluster": -0.48}, {"member": "Si", "note": "Its own record lists a doubt.", "r²SCAN+rVV10": -0.43, "CCSD(T) on a cluster": -0.3, "HSE06-D3(BJ)": -0.42, "rev-vdW-DF2": -0.33, "RPBE": 1.0, "ωB97M-V on a cluster": -0.41}], "agreement": {"margin": 0.03, "all methods but CCSD(T) on a cluster and RPBE and ωB97M-V on a cluster": {"on_each_member's_sign": {"agree": 2, "disagree": 0}, "on_each_pair's_order": {"agree": 1, "disagree": 0}}, "all methods": {"on_each_member's_sign": {"agree": 0, "disagree": 2}, "on_each_pair's_order": {"agree": 0, "disagree": 0, "too_close_to_tell": 1}}, "HSE06-D3(BJ) against r²SCAN+rVV10": {"on_each_member's_sign": {"agree": 2, "disagree": 0}, "on_each_pair's_order": {"agree": 1, "disagree": 0}, "mean_difference": 0.06, "mean_absolute_difference_as_percent_of_the_mean_size": 11.1, "mean_absolute_difference_in_changes_between_members_as_percent_of_their_mean_size": 45.5}, "rev-vdW-DF2 against r²SCAN+rVV10": {"on_each_member's_sign": {"agree": 2, "disagree": 0}, "on_each_pair's_order": {"agree": 1, "disagree": 0}, "mean_difference": 0.135, "mean_absolute_difference_as_percent_of_the_mean_size": 25.0, "mean_absolute_difference_in_changes_between_members_as_percent_of_their_mean_size": 31.8}, "CCSD(T) on a cluster against r²SCAN+rVV10": {"on_each_member's_sign": {"agree": 2, "disagree": 0}, "on_each_pair's_order": {"agree": 0, "disagree": 0, "too_close_to_tell": 1}, "mean_difference": 0.23, "mean_absolute_difference_as_percent_of_the_mean_size": 42.6, "mean_absolute_difference_in_changes_between_members_as_percent_of_their_mean_size": 90.9}, "RPBE against r²SCAN+rVV10": {"on_each_member's_sign": {"agree": 0, "disagree": 2}, "on_each_pair's_order": {"agree": 0, "disagree": 0, "too_close_to_tell": 1}, "mean_difference": 1.53, "mean_absolute_difference_as_percent_of_the_mean_size": 283.3, "mean_absolute_difference_in_changes_between_members_as_percent_of_their_mean_size": 90.9}, "ωB97M-V on a cluster against r²SCAN+rVV10": {"on_each_member's_sign": {"agree": 2, "disagree": 0}, "on_each_pair's_order": {"agree": 1, "disagree": 0}, "mean_difference": 0.095, "mean_absolute_difference_as_percent_of_the_mean_size": 17.6, "mean_absolute_difference_in_changes_between_members_as_percent_of_their_mean_size": 68.2}}}, {"quantity": "the adsorption energy, in eV", "methods_and_checks": ["Plane-wave PAW DFT on slabs in VASP 6.6.1, with no zero-point terms. A learned potential proposed the structures, r²SCAN+rVV10 converged them, and any other method is a single point on those. This sort of step missed our check against measurements. Against 4 measured apparent activation energies, of silanes with silica's OH and of water with Al–CH₃, with zero-point terms added, r²SCAN+rVV10 was off by 0.27 eV on average (31% of their mean size), and too low in 2. On the same structures the error was 0.26 eV (30%) in HSE06-D3(BJ), 0.28 eV (33%) in rev-vdW-DF2, 0.48 eV (56%) in RPBE. Of 5 differences over 0.3 eV between those cases, r²SCAN+rVV10 had the right sign in 3, and was off by 0.45 eV (55%) on average. One reference was measured in supercritical CO₂, and one is our slope through two measured rates. No barrier of a metal precursor, or on a nitride, was checked. As a rough test of energies, one molecule's ligand exchanges in r²SCAN+rVV10 released this share of a whole cycle's measured heat, which includes the film's condensation: 72% for Al₂O₃. These checks, and any counts of repeated searches, are from calculations in our DFT code, another code. On our DFT code's structures for 81 cases, VASP's barriers and energies differed from that code's by a mean 0.016 eV in r²SCAN+rVV10 (1.4% of their mean size), by 0.009 eV or less in HSE06-D3(BJ) and RPBE (under 1%), and by 0.031 eV in rev-vdW-DF2 (3%). In the 38 quickest of 64 cases that were repeated whole, r²SCAN+rVV10's values differed by a median 0.013 eV (1%). But three of those searches ended with another path or site, and had values up to fourfold, or 1.5 eV, apart. RPBE has no dispersion term, so can put a state that dispersion binds, as it does a large adsorbed molecule, far too high. The methods' agreement is therefore also counted without it. A value “on a cluster” is a hybrid's on the slab, corrected to the named method on a cluster that is cut from it, and so isn't independent of that hybrid's."], "members": [{"member": "Ge", "note": "Its own record lists a doubt.", "r²SCAN+rVV10": -1.27, "CCSD(T) on a cluster": -1.25, "HSE06-D3(BJ)": -1.29, "rev-vdW-DF2": -1.15, "RPBE": -0.1, "ωB97M-V on a cluster": -1.26}, {"member": "Si", "note": "Its own record lists a doubt.", "r²SCAN+rVV10": -1.21, "CCSD(T) on a cluster": -1.17, "HSE06-D3(BJ)": -1.23, "rev-vdW-DF2": -1.1, "RPBE": -0.12, "ωB97M-V on a cluster": -1.19}], "agreement": {"margin": 0.03, "all methods but CCSD(T) on a cluster and RPBE and ωB97M-V on a cluster": {"on_each_member's_sign": {"agree": 2, "disagree": 0}, "on_each_pair's_order": {"agree": 1, "disagree": 0}}, "all methods": {"on_each_member's_sign": {"agree": 2, "disagree": 0}, "on_each_pair's_order": {"agree": 0, "disagree": 0, "too_close_to_tell": 1}}, "HSE06-D3(BJ) against r²SCAN+rVV10": {"on_each_member's_sign": {"agree": 2, "disagree": 0}, "on_each_pair's_order": {"agree": 1, "disagree": 0}, "mean_difference": -0.02, "mean_absolute_difference_as_percent_of_the_mean_size": 1.6, "mean_absolute_difference_in_changes_between_members_as_percent_of_their_mean_size": 0.0}, "rev-vdW-DF2 against r²SCAN+rVV10": {"on_each_member's_sign": {"agree": 2, "disagree": 0}, "on_each_pair's_order": {"agree": 1, "disagree": 0}, "mean_difference": 0.115, "mean_absolute_difference_as_percent_of_the_mean_size": 9.3, "mean_absolute_difference_in_changes_between_members_as_percent_of_their_mean_size": 16.7}, "CCSD(T) on a cluster against r²SCAN+rVV10": {"on_each_member's_sign": {"agree": 2, "disagree": 0}, "on_each_pair's_order": {"agree": 1, "disagree": 0}, "mean_difference": 0.03, "mean_absolute_difference_as_percent_of_the_mean_size": 2.4, "mean_absolute_difference_in_changes_between_members_as_percent_of_their_mean_size": 33.3}, "RPBE against r²SCAN+rVV10": {"on_each_member's_sign": {"agree": 2, "disagree": 0}, "on_each_pair's_order": {"agree": 0, "disagree": 0, "too_close_to_tell": 1}, "mean_difference": 1.13, "mean_absolute_difference_as_percent_of_the_mean_size": 91.1, "mean_absolute_difference_in_changes_between_members_as_percent_of_their_mean_size": 133.3}, "ωB97M-V on a cluster against r²SCAN+rVV10": {"on_each_member's_sign": {"agree": 2, "disagree": 0}, "on_each_pair's_order": {"agree": 1, "disagree": 0}, "mean_difference": 0.015, "mean_absolute_difference_as_percent_of_the_mean_size": 1.2, "mean_absolute_difference_in_changes_between_members_as_percent_of_their_mean_size": 16.7}}}, {"quantity": "the reaction energy, in eV", "methods_and_checks": ["Plane-wave PAW DFT on slabs in VASP 6.6.1, with no zero-point terms. A learned potential proposed the structures, r²SCAN+rVV10 converged them, and any other method is a single point on those. This sort of step missed our check against measurements. Against 4 measured apparent activation energies, of silanes with silica's OH and of water with Al–CH₃, with zero-point terms added, r²SCAN+rVV10 was off by 0.27 eV on average (31% of their mean size), and too low in 2. On the same structures the error was 0.26 eV (30%) in HSE06-D3(BJ), 0.28 eV (33%) in rev-vdW-DF2, 0.48 eV (56%) in RPBE. Of 5 differences over 0.3 eV between those cases, r²SCAN+rVV10 had the right sign in 3, and was off by 0.45 eV (55%) on average. One reference was measured in supercritical CO₂, and one is our slope through two measured rates. No barrier of a metal precursor, or on a nitride, was checked. As a rough test of energies, one molecule's ligand exchanges in r²SCAN+rVV10 released this share of a whole cycle's measured heat, which includes the film's condensation: 72% for Al₂O₃. These checks, and any counts of repeated searches, are from calculations in our DFT code, another code. On our DFT code's structures for 81 cases, VASP's barriers and energies differed from that code's by a mean 0.016 eV in r²SCAN+rVV10 (1.4% of their mean size), by 0.009 eV or less in HSE06-D3(BJ) and RPBE (under 1%), and by 0.031 eV in rev-vdW-DF2 (3%). In the 38 quickest of 64 cases that were repeated whole, r²SCAN+rVV10's values differed by a median 0.013 eV (1%). But three of those searches ended with another path or site, and had values up to fourfold, or 1.5 eV, apart. RPBE has no dispersion term, so can put a state that dispersion binds, as it does a large adsorbed molecule, far too high. The methods' agreement is therefore also counted without it. A value “on a cluster” is a hybrid's on the slab, corrected to the named method on a cluster that is cut from it, and so isn't independent of that hybrid's."], "members": [{"member": "Ge", "note": "Its own record lists a doubt. In RPBE another of its products lies lower.", "r²SCAN+rVV10": 0.0, "HSE06-D3(BJ)": -0.1, "rev-vdW-DF2": 0.05, "RPBE": 0.46}, {"member": "Si", "note": "Its own record lists a doubt.", "r²SCAN+rVV10": -0.53, "HSE06-D3(BJ)": -0.63, "rev-vdW-DF2": -0.47, "RPBE": -0.05}], "agreement": {"margin": 0.03, "all methods but RPBE": {"on_each_member's_sign": {"agree": 1, "disagree": 1}, "on_each_pair's_order": {"agree": 1, "disagree": 0}}, "all methods": {"on_each_member's_sign": {"agree": 1, "disagree": 1}, "on_each_pair's_order": {"agree": 1, "disagree": 0}}, "HSE06-D3(BJ) against r²SCAN+rVV10": {"on_each_member's_sign": {"agree": 1, "disagree": 0, "too_close_to_tell": 1}, "on_each_pair's_order": {"agree": 1, "disagree": 0}, "mean_difference": -0.1, "mean_absolute_difference_as_percent_of_the_mean_size": 37.7, "mean_absolute_difference_in_changes_between_members_as_percent_of_their_mean_size": 0.0}, "rev-vdW-DF2 against r²SCAN+rVV10": {"on_each_member's_sign": {"agree": 1, "disagree": 0, "too_close_to_tell": 1}, "on_each_pair's_order": {"agree": 1, "disagree": 0}, "mean_difference": 0.055, "mean_absolute_difference_as_percent_of_the_mean_size": 20.8, "mean_absolute_difference_in_changes_between_members_as_percent_of_their_mean_size": 1.9}, "RPBE against r²SCAN+rVV10": {"on_each_member's_sign": {"agree": 1, "disagree": 0, "too_close_to_tell": 1}, "on_each_pair's_order": {"agree": 1, "disagree": 0}, "mean_difference": 0.47, "mean_absolute_difference_as_percent_of_the_mean_size": 177.4, "mean_absolute_difference_in_changes_between_members_as_percent_of_their_mean_size": 3.8}}}]}